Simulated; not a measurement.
{"formula": "RbInThCl6", "space_group": "P-31c", "property": "electric field gradients and quadrupole couplings", "method": {"name": "r²SCAN+rVV10", "program": "dft", "known_error": "In our tests on 74 crystals, 83 quadrupole couplings of various elements lay typically 10% from the measured ones, and within 25% four times in five, though small ones can be far off."}, "notes": ["The gradients are for atoms at rest. Vzz is the tensor's principal value of largest size. A coupling is the size of eQVzz/h, for the isotope's tabulated quadrupole moment Q (Stone, IAEA, INDC(NDS)-0833, 2021).", "Spin–orbit coupling is left out, which can move the gradients at and beside In and Th. In our tests it moved some heavy elements' by next to nothing, and Bi's in Bi₂Se₃ by over half.", "We haven't compared a gradient at Th with measurement, so the known error doesn't cover it.", "The remaining notes are on the crystal's structure and ground state.", "The gap of a halide in r²SCAN+rVV10 is typically 25 to 35% too narrow, by our tests."], "values": {"sites": {"Rb": {"Vzz_1e21_V_per_m2": 2.26, "asymmetry": 0.0, "isotope": "87Rb", "quadrupole_coupling_size_MHz": 7.31, "highest_NQR_line_MHz": 3.65}, "In": {"Vzz_1e21_V_per_m2": 2.82, "asymmetry": 0.0, "isotope": "115In", "quadrupole_coupling_size_MHz": 52.6, "highest_NQR_line_MHz": 8.76}, "Th": {"Vzz_1e21_V_per_m2": 9.73, "asymmetry": 0.0, "isotope": "229Th", "quadrupole_coupling_size_MHz": 732, "highest_NQR_line_MHz": 220}, "Cl": {"Vzz_1e21_V_per_m2": 3.49, "asymmetry": 0.62, "Vzz_axis": "at 19° to its shortest bond (to Th)", "isotope": "35Cl", "quadrupole_coupling_size_MHz": 6.9, "highest_NQR_line_MHz": 3.67}}}, "structure": {"cell": {"a": 7.977, "c": 11.365}, "sites": [["Rb", "2c", "1/3", "2/3", 0.25], ["In", "2b", 0, 0, 0], ["Th", "2d", "2/3", "1/3", 0.25], ["Cl", "12i", 0.0555, 0.3833, 0.6185]], "relaxed_in": "r²SCAN+rVV10", "starting_structure": "a calculated one from the Alexandria database"}, "ground_state": {"method": "r²SCAN+rVV10", "program": "dft", "energy_above_hull_meV_per_atom": 86, "magnetic_order": "none"}, "notes_on_the_results": {"notes": ["By Löwdin's projections, Cl's p orbital along the axis of Vzz holds 1.74 electrons, and the two across it 1.86 each on average. These counts move charge from anions to cations, so they compare only between sites with like neighbours, and to about 0.03 electron. In our tests an imbalance of under 0.2 electron followed the gradient poorly."]}, "run_times": {"this_property": ["r²SCAN+rVV10 single point with electric field gradients (18 atoms, 81 k-points): 13 s on 16 vCPUs (Intel Xeon).", "r²SCAN+rVV10 single point (18 atoms, 81 k-points): 16 s on 16 vCPUs (Intel Xeon).", "Together these used 7.7 vCPU-minutes."]}}